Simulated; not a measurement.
{"formula": "SiSe2", "space_group": "P2_1/c", "property": "point defect", "of": {"defect": "B on Si's site", "site": ["Si", "4e", 0.1616, 0.1543, 0.2789]}, "method": {"name": "HSE06 supercell at one k-point, with the atoms held where r²SCAN+rVV10 left them after a search in PBEsol, and corrected for its size", "program": "VASP 6.6.1, with our DFT code for the band gap and the permittivities, and pydefect 0.10.1 for the correction", "known_error": "Only two deep acceptors' levels were checked, which were 0.06 and 0.13 eV deeper than measured; it binds localised holes less deeply than our study in r²SCAN, by up to 2 eV in the widest gaps."}, "notes": ["Only the nearest neighbours are listed, so longer bonds may be left out.", "The remaining notes are on the crystal's structure and ground state.", "A crystal with this formula and space group has been made, but this one began from another, predicted structure, and needn't have the same arrangement of atoms.", "The gap in r²SCAN+rVV10 is typically 20 to 30% too narrow, by our tests."], "caution": "Some of these results are doubtful; see the notes after them.", "structure": {"cell": {"a": 6.877, "b": 16.45, "c": 11.982, "beta": 90.69}, "sites": [["Si", "4e", 0.1616, 0.1543, 0.2789], ["Si", "4e", 0.1658, 0.5034, 0.2927], ["Si", "4e", 0.3355, 0.1507, 0.7227], ["Si", "4e", 0.336, 0.693, 0.2247], ["Se", "4e", 0.0888, 0.6707, 0.0996], ["Se", "4e", 0.1617, 0.0274, 0.2011], ["Se", "4e", 0.161, 0.2467, 0.1384], ["Se", "4e", 0.2236, 0.1119, 0.8938], ["Se", "4e", 0.281, 0.0347, 0.6219], ["Se", "4e", 0.3324, 0.6092, 0.3757], ["Se", "4e", 0.3379, 0.676, 0.7879], ["Se", "4e", 0.4177, 0.171, 0.3986]], "relaxed_in": "r²SCAN+rVV10", "starting_structure": "a guess, made by putting other elements into another crystal's structure, and relaxing or resizing it with learned potentials"}, "values": {"host_band_gap_eV": 3.09, "stable_charges": [0, -1], "further_charges_may_be_stable": true, "transition_levels": [{"charges": "0/-1", "above_valence_band_eV": 0.75, "below_conduction_band_eV": 2.33}]}, "ground_state": {"method": "r²SCAN+rVV10", "program": "our DFT code", "energy_above_hull_meV_per_atom": 0, "magnetic_order": "none"}, "notes_on_the_results": {"notes": ["Charges from +1 to −1 were calculated, in a supercell of 96 atoms whose images lie 13.7 Å apart. There, at one mean-value k-point, away from Γ, VASP relaxed ten defect structures with PBEsol, and then, with r²SCAN+rVV10, the best at each charge that the defect held. A relaxation stops, often at its first step in the second functional, once it is predicted to gain under 4 meV more in the first or 8 meV in the second, and that gain is counted. One that runs out of steps may have up to 50 meV left. The size correction (after Kumagai and Oba) uses a static permittivity of 4.4 to 8.0 by axis. Of three sites it is on the one that is lowest at a charge of −1, by 0.22 and 0.24 eV in PBEsol. Its other charges were started only there, and on another site its levels may differ. Of the four sites that Si has, only three were calculated.", "VASP then ran HSE06 on three of the defect's structures and on the perfect cell, with the atoms held. Those are the states that were stable in r²SCAN or might become so, and the hybrid hasn't tested any other charge. The valence-band top is the perfect cell's highest level, moved by r²SCAN's step from its k-point to the true top, and the gap of 3.1 eV is HSE06's by our DFT code.", "As the Fermi level rises through the gap, the defect's charge goes from 0 to −1. (0/−1) lies 0.75 eV above the valence-band top and 2.33 eV below the conduction-band bottom. No positive state was found to be stable in the gap (but no starting structure put a second hole into the first one's distortion).", "Counting from the valence-band top, the study from r²SCAN+rVV10's energies, in the same gap, has (0/−1) at 1.07 eV. That study's energy at a charge of 0 isn't plain r²SCAN's, whose self-interaction tends to spread a carrier. The trapped hole's energy is taken from its orbital, as calculated in the same structure without that carrier.", "At a charge of −1, it has 4 Se at 2.06 to 2.08 Å, where Si had 4 Se at 2.28 Å. At a charge of 0, with one unpaired electron and 83% of the atoms' spin on two Se, it has 4 Se at 2.04 to 2.10 Å, where Si had 4 Se at 2.28 Å.", "With self-interaction taken out, the study in r²SCAN traps a hole 1.07 eV from the valence-band top, at a charge of 0. Methods can differ by half an eV or more on such a carrier, even on one structure.", "HSE06 often makes so wide a gap too narrow, by a few tenths of an eV or, in the widest, by over 2 eV, so levels may lie further from one edge or both than is given, and one just inside the true gap may be missed."]}, "run_times": {"this_property": ["Our DFT code, r²SCAN single point, 2 runs (48 atoms): 16 s (8 k-points) and 29 s (36 k-points) on 16 vCPUs (AMD EPYC).", "Our DFT code, r²SCAN single point with band energies, 3 runs (48 atoms): from 18 s (20 k-points, bands at 4 k-points) to 36 s (8 k-points, bands at 28 k-points) on 16 vCPUs (AMD EPYC), summing to 75 s.", "Our DFT code, HSE06 single point with band energies (48 atoms, 4 k-points, bands at 1 k-point): 6.7 min on 32 vCPUs (Intel Xeon).", "Our DFT code, r²SCAN DFPT Γ-point phonons, permittivity and Born charges with their ground state (48 atoms, 12 k-points, 24-point k-mesh for the density and further k-points of its own for the field's response): 7.5 min on 16 vCPUs (AMD EPYC).", "pydefect, finite-size charge corrections, 19 runs: 2 to 4 s each on 4 vCPUs, summing to 48 s.", "Its runs, timed or not, include those on the perfect crystal, and the semilocal search for the defect's structures."]}}